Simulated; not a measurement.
{"formula": "Ba3LaTa3O12", "space_group": "R3m", "property": "orbital make-up of the electronic states", "method": {"name": "r²SCAN, with Löwdin's projections of the states", "program": "our DFT code", "known_error": "In our tests on 61 crystals, our DFT code and VASP agreed within 0.05 eV on a centre and 1 point on a share nine times in ten, but another choice of orbitals often changes a share by 10 to 60% of itself, and typically moves a centre by 0.1 eV, or by 0.3 for an early metal's d and 0.7 for a metal's p."}, "notes": ["Our DFT code projects the states on free atoms' orbitals, made orthogonal by Löwdin's method, and our own script averages over energy, so counts and shares are approximate.", "A shell's centre is the mean energy of the middle 80% of its filled states, over all its element's atoms, and its marks are the means around their 10% and 90% points. Its count includes its share of the bonds, so a formally empty shell has one too.", "What a shell has below the lowest energy that is counted, as in the 2s bands of N, O and F, is left out, so its count can be short.", "Energies are from the valence-band top, and states are counted down to −12 eV, or −17 for Ba 5p. A shell may have gaps between its marks, so its centre is a mean and needn't be a level. Weight in a distant band can pull a mark far out, and the centre too.", "The shares of the highest filled and the lowest empty state are means over any states that are degenerate with them. Those within 0.3 eV can differ, since a flatter band nearby can outweigh that state.", "The rest of the states lies in shells that aren't named, such as most elements' outer s, or in no orbital, as between the atoms. Most metals' empty p shells aren't projected on, so their neighbours' counts and shares take in part of that weight.", "The empty d shell of Ba is projected on for the shares, and not for the counts.", "The d shells of Ba and La are wide enough to take in part of the neighbours' states, so their weight in the filled states can be too high.", "The f shell of La is empty in the free atom, so its count is mixed in from other states, and its weight in the filled states depends much on the projection.", "r²SCAN puts the empty f levels of La too low, so their share of the lowest empty states can be too high.", "These states are calculated without spin–orbit coupling, which would split Ba 5p and Ta 5d.", "The remaining notes are on the crystal's structure and ground state.", "In a wide-gap oxide of Ti, V, Nb, Ta, Mo or W, the gap in r²SCAN is typically 0 to 15% below the measured edge of absorption, by our tests."], "values": {"filled_shells": {"Ba 5p": {"electrons_per_atom": 5.9, "centre_eV": -10.02, "lower_mark_eV": -10.3, "upper_mark_eV": -8.1}, "La 5d": {"electrons_per_atom": 1.1, "centre_eV": -2.53, "lower_mark_eV": -4.8, "upper_mark_eV": -1.0}, "La 4f": {"electrons_per_atom": 0.2, "centre_eV": -1.63, "lower_mark_eV": -3.4, "upper_mark_eV": -0.5}, "Ta 5d": {"electrons_per_atom": 2.4, "centre_eV": -3.26, "lower_mark_eV": -4.8, "upper_mark_eV": -1.8}, "O 2p": {"electrons_per_atom": 5.0, "centre_eV": -1.88, "lower_mark_eV": -4.0, "upper_mark_eV": -0.4}}, "shares_within_0.3_eV_of_the_valence_band_top_percent": {"O 2p": 96, "Ba 5d": 1, "La 5d": 1, "the rest": 2}, "shares_within_0.3_eV_of_the_conduction_band_bottom_percent": {"Ta 5d": 55, "La 4f": 23, "O 2p": 11, "Ba 5d": 4, "La 5d": 4, "the rest": 2}, "shares_of_the_highest_filled_state_percent": {"O 2p": 99, "La 4f": 1, "the rest": 1}, "shares_of_the_lowest_empty_state_percent": {"Ta 5d": 57, "La 4f": 22, "O 2p": 10, "Ba 5d": 7, "La 5d": 2, "the rest": 2}}, "structure": {"cell": {"a": 5.751, "c": 27.678}, "sites": [["Ba", "3a", 0, 0, 0], ["Ba", "3a", 0, 0, 0.1546], ["Ba", "3a", 0, 0, 0.5776], ["La", "3a", 0, 0, 0.722], ["Ta", "3a", 0, 0, 0.2901], ["Ta", "3a", 0, 0, 0.4434], ["Ta", "3a", 0, 0, 0.8664], ["O", "9b", 0.1662, 0.8338, 0.3241], ["O", "9b", 0.1656, 0.8344, 0.9091], ["O", "9b", 0.1685, 0.8315, 0.078], ["O", "9b", 0.1689, 0.8311, 0.4934]], "relaxed_in": "r²SCAN", "starting_structure": "a calculated one from the Materials Project"}, "ground_state": {"method": "r²SCAN", "program": "our DFT code", "energy_above_hull_meV_per_atom": 42, "magnetic_order": "none"}, "notes_on_the_results": {"notes": ["The highest energy at which Ba 5p holds most of the states is −9.68 eV, and the next band begins 4.85 eV above that."]}, "run_times": {"this_property": ["Our DFT code, r²SCAN single point with density of states, 2 runs (19 atoms, 5×5×5 k-mesh, 12×12×12 k-mesh for the density of states): 81 to 92 s each on 16 vCPUs (AMD EPYC).", "Of these, the runs added for the analysis of the shells (methods run: r²SCAN) used 22 vCPU-minutes.", "Of these, the runs added for the analysis of the band edges (methods run: r²SCAN) used 25 vCPU-minutes.", "A calculation may also rest on runs that weren't added for it."]}}